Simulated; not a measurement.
{"formula": "Ca2NbWO6", "space_group": "P2_1/c", "property": "magnetic ordering temperature, exchange couplings and magnons", "method": {"name": "r²SCAN linear response, with a classical Monte Carlo", "program": "The DFT code and UppASD 6.0.2", "known_error": "On insulators it came within a fifth of the measured ordering temperature for 10 of 16 in our first test, but within a quarter for only 3 of 11 in a second, where it gave 0.5 to 5 times the measured one."}, "notes": ["These values belong to the calculated collinear order, which may well not be the real one, and another order would have others.", "The spins are turned slightly, with all the electrons free to relax, and the energy is mapped on E = −Σ J e·e over pairs of unit vectors, so a positive J favours parallel spins.", "The response is on a k-mesh of 108 points, with 212 empty bands and a smearing of 0.05 eV.", "The response leaves out the U with which the crystal was relaxed.", "The model leaves out anisotropy, which can hold a collinear order against a small gain.", "The Curie–Weiss temperature is much rougher than an ordering temperature, and can have the wrong sign where couplings compete.", "A coupling's neighbours are the number of such pairs that an atom of its first site has, on average.", "With the same couplings, quantum spins S would have mean-field and Curie–Weiss temperatures (S + 1)/S times as large as these classical ones.", "The values leave out spin–orbit coupling.", "The remaining notes are on the crystal's structure and ground state.", "The gap in r²SCAN+U may be too narrow, but a U on Mo or W can also open a gap in a crystal that is really a metal.", "The magnetic orders were compared without spin–orbit coupling, which is strong on W, and can change which is lowest.", "r²SCAN+U can choose the wrong magnetic order, or give one to a crystal that really has none."], "caution": "Some of these results are doubtful; see the notes after them.", "structure": {"cell": {"a": 5.48, "b": 5.682, "c": 9.602, "beta": 125.04}, "sites": [["Ca", "4e", 0.2401, 0.0526, 0.7523], ["Nb", "2a", 0, 0, 0], ["W", "2d", 0.5, 0, 0.5], ["O", "4e", 0.1364, 0.2109, 0.4452], ["O", "4e", 0.2485, 0.6935, 0.4538], ["O", "4e", 0.3403, 0.0368, 0.243]], "relaxed_in": "r²SCAN+U (U = 3 eV on W)", "starting_structure": "a guess, made by putting other elements into a known structure and scaling its cell"}, "values": {"neel_temperature_K": null, "mean_field_temperature_K": null, "curie_weiss_temperature_K": -564, "model_keeps_the_order": false, "magnon_bandwidth_meV": null, "mean_spins_with_what_they_induce_μB": {"W": 2.77}, "chief_couplings": [{"pair": "W–W", "distance_Å": 5.48, "neighbours": 2, "spins": "parallel", "J_meV": -11.3}, {"pair": "W–W", "distance_Å": 5.56, "neighbours": 4, "spins": "opposed", "J_meV": -6.9}, {"pair": "W–W", "distance_Å": 5.58, "neighbours": 4, "spins": "opposed", "J_meV": -7.6}, {"pair": "W–W", "distance_Å": 5.68, "neighbours": 2, "spins": "parallel", "J_meV": -27.9}, {"pair": "W–W", "distance_Å": 7.89, "neighbours": 2, "spins": "parallel", "J_meV": -3.8}, {"pair": "W–W", "distance_Å": 7.89, "neighbours": 2, "spins": "parallel", "J_meV": -0.9}]}, "ground_state": {"method": "r²SCAN+U", "program": "dft", "energy_above_hull_meV_per_atom": 63, "magnetic_order": "antiferromagnetic"}, "notes_on_the_results": {"notes": ["In this calculation it is an insulator, with a gap of 0.34 eV. That is judged on a k-mesh, between whose points so narrow a gap may close.", "All of one atom's couplings add up to: W −23.9 meV. In such a sum each counts as positive where it favours this order. The model fades them out between 7 and 14 Å, and each sum is of the faded ones, though the chief couplings are given whole. In the model, parallel spins lie 61 meV per spin above this order, with the structure held.", "Cooled in UppASD, the model ends in a spiral or canted state, 48 meV per spin below this order. In that state the W–W pairs at 5.48 Å that are parallel in this order have a mean cosine of −1.00, and the W–W pairs at 5.68 Å that are parallel in this order have a mean cosine of −1.00.", "In a classical Monte Carlo (UppASD) the cooled state orders at 72 K, against 278 K in mean field. Since that state isn't the collinear order that was calculated, neither of its temperatures is given as a value. Couplings from small turns may not hold so far from the calculated order, so they suggest only that turning some spins would lower it. In one direction the order has next to no stiffness, so the Monte Carlo's figure depends much on the shape of the sample that was simulated, and isn't given as a value.", "The remaining notes are on the crystal's structure and ground state.", "The lowest calculated mixture of competing phases rests on the fitted energy of W, with which that metal's compounds are usually off by 0.1 eV for each of its atoms, and seldom by over 0.3. Alloys and other metal-rich compounds of W are left out in r²SCAN+U, and one of them might lower the mixture.", "In rougher runs, whose k-points may differ, another magnetic order lies only 0.1 meV per W above the one that is given, and has a gap in r²SCAN+U that is about 0.4 eV wider.", "A non-collinear magnetic order, of which none was calculated, is likely to be lower."]}, "run_times": {"this_property": ["r²SCAN single point (20 atoms, 75 k-points, spin-polarised, light settings): 9 s on 16 vCPUs (AMD EPYC).", "r²SCAN single point with exchange couplings (20 atoms, 108 k-points, spin-polarised): 6.5 min on 16 vCPUs (AMD EPYC).", "UppASD, classical Heisenberg Monte Carlo temperature scan with the model's ground state (2 spins and 86 couplings per cell, supercells of some thousands of spins): 27 s on 16 vCPUs (AMD EPYC).", "Together these used 1.9 vCPU-hours."]}}